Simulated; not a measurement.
{"formula": "Ca2RhIn8", "space_group": "P4/mmm", "property": "plasma frequency and Fermi velocity", "method": {"name": "r²SCAN", "program": "The DFT code and BoltzTraP2 26.3.1", "known_error": "In our tests on 28 metals, its plasma frequencies missed the measured ones by 13% in the median and were mostly too high, most of all in the magnets Fe and FeSn, at 1.7 and 2.6 times the measured."}, "notes": ["BoltzTraP2 interpolated the bands from 528 irreducible k-points. The sums over the Fermi surface are at 300 K, without spin–orbit coupling. The plasma frequency is Drude's, unscreened. All electrons are taken to have one mean free path λ, which isn't calculated. Correlations that make electrons heavier are left out."], "values": {"plasma_frequency_eV": 4.86, "rms_fermi_velocity_1e5_m_per_s": 7.58, "resistivity_times_mean_free_path_1e-16_ohm_m2": 16.8, "lowest_plasma_frequency_eV": 3.98, "highest_plasma_frequency_eV": 5.25, "resistivity_times_mean_free_path_along_best_axis_1e-16_ohm_m2": 14.8, "resistivity_times_mean_free_path_along_worst_axis_1e-16_ohm_m2": 22.8}, "structure": {"cell": {"a": 4.656, "c": 12.226}, "sites": [["Ca", "2g", 0, 0, 0.307], ["Rh", "1a", 0, 0, 0], ["In", "2e", 0, 0.5, 0.5], ["In", "2h", 0.5, 0.5, 0.306], ["In", "4i", 0, 0.5, 0.1214]], "relaxed_in": "r²SCAN", "starting_structure": "a calculated one, made by putting other elements into a structure from the Materials Project or the Crystallography Open Database and relaxing it with the learned potential PET-OMat"}, "ground_state": {"method": "r²SCAN", "program": "dft", "energy_above_hull_meV_per_atom": 19, "magnetic_order": "none"}, "notes_on_the_results": {"notes": ["The plasma frequency is 5.25 eV in the ab plane and 3.98 along c, with a root mean square of 4.86. On their own k-mesh, these sums have 0.38 states per eV and atom at the Fermi level.", "The resistivity times λ is 14.8 × 10⁻¹⁶ Ω m² in the ab plane and 22.8 along c, with a harmonic mean of 16.8."]}, "run_times": {"this_property": ["r²SCAN single point with band energies (11 atoms, 196 k-points, bands at 40 k-points): 23 s on 4 vCPUs (AMD EPYC).", "r²SCAN single point with band energies, 6 runs (11 atoms, 196 k-points): from 13 s (bands at 90 k-points) to 22 s (bands at 320 k-points) on 16 vCPUs (AMD EPYC), summing to 1.8 min.", "BoltzTraP2, band interpolation and Boltzmann transport, 4 runs (11 atoms, 7 bands): from 5 s (40 irreducible k-points) to 12 s (528 irreducible k-points) on 4 vCPUs (AMD EPYC), summing to 34 s.", "Together these used 32 vCPU-minutes."]}}